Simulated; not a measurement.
{"formula": "Cs2AgPbF6", "space_group": "Fm-3m", "property": "optical response and colour of a metal", "method": {"name": "r²SCAN", "program": "dft", "known_error": "In our tests on 21 metals, its reflectance near 633 nm missed the measured one by 4 percentage points in the median, but by 19 to 28 in copper, TiN and AuAl₂, and in an earlier test by 38 in VN."}, "notes": ["The spectrum is that of independent particles, without local fields or spin–orbit coupling. The free electrons' damping isn't calculated, but taken as 0.1 eV. The transitions between bands are smeared by 0.1 eV, and their lifetimes, which would smooth peaks and dips, are left out.", "A reflectance is a flat surface's at normal incidence, and the colour is that of its mirror reflection in daylight. They and ε are means over polarisations. The film is free-standing and has that mean ε, and the sunlight is AM1.5G. The sphere is far smaller than the wavelength, and a value for a range is a mean over photon energy. The dip is the lowest clear local minimum from 390 to 750 nm, and its place is only rough.", "The lowest plasmon is taken as the first energy at which ε₁ rises through zero with an ε₂ under 2, or under 5 if that zero is sharp. The strongest peak of energy loss can lie far higher."], "caution": "The crystal's structure or ground state is in some doubt; see the notes after the results.", "values": {"unscreened_plasma_energy_of_free_electrons_eV": 2.27, "lowest_plasmon_eV": 1.81, "interband_onset_eV": 0.71, "width_of_clear_window_above_plasmon_eV": 2.79, "reflectance_percent": {"450 nm": 2, "550 nm": 0, "633 nm": 3, "650 nm": 7}, "permittivity_at_633_nm": {"ε1": 0.48, "ε2": 0.14}, "dip_in_reflectance": {"wavelength_nm": 560, "reflectance_percent": 0}, "interband_ε2": {"0.5 eV": 0.02, "0.75 eV": 1.7, "1 eV": 9.0, "1.25 eV": 4.5, "1.5 eV": 0.02, "2 eV": 0.07, "3 eV": 0.0, "5 eV": 0.34}, "colour_CIELAB": {"L*": 7, "a*": 30, "b*": -13, "C*": 33}, "sunlight_absorbed_by_an_opaque_piece_percent": 63, "daylight_through_a_10_nm_film_percent": 99, "absorption_of_a_small_sphere_in_water_um2_per_um3": {"400 to 700 nm": 0.85, "700 to 1350 nm": 31}, "mean_interband_ε2_from_800_to_2500_nm": 3.5}, "structure": {"cell": {"a": 9.216}, "sites": [["Cs", "8c", 0.25, 0.25, 0.25], ["Ag", "4a", 0, 0, 0], ["Pb", "4b", 0.5, 0.5, 0.5], ["F", "24e", 0.2495, 0, 0]], "relaxed_in": "r²SCAN", "starting_structure": "a calculated one from the Open Quantum Materials Database"}, "ground_state": {"method": "r²SCAN", "program": "dft", "energy_above_hull_meV_per_atom": 6, "magnetic_order": "none"}, "notes_on_the_results": {"notes": ["The mean ε₁ first rises through zero at 0.76 eV, but with an ε₂ of 3.1 that is too damped to count as a plasmon. With such a loss a zero counts only if its width is under a fifth of its energy, and this one's width is 0.19 eV, which depends on the assumed damping. The lowest zero that is sharp, or has little loss, is the plasmon at 1.81 eV.", "Up to 8 eV, the mean ε₂ of the transitions between bands has local peaks of 9.2 at 1.0 eV, 1.3 at 4.7 eV, 2.2 at 5.9 eV and 1.9 at 7.8 eV. It first reaches 1 at 0.71 eV. It stays under 1 from the plasmon up to 4.59 eV, which is a clear window of 2.79 eV.", "Between 0.5 and 5 eV, a small sphere of it in water absorbs with its most prominent peak at 1.41 eV, where its cross-section for each volume is 359 μm² per μm³ and ε is −3.5 + 0.42i. The sphere's plasmon needs ε₁ near −3.5 and a small ε₂.", "The remaining notes are on the crystal's structure and ground state.", "The crystal's relaxation began in space group P2_1/c with 20 atoms in the primitive cell, and ended within 0.03 Å of the higher symmetry of space group Fm-3m.", "In our runs, under 1% of the halogen-rich crystals that began from a measured structure were metals without moments. So the real crystal may distort, split its valences or take moments, and have a gap, though HSE06 seldom opened one in such a metal's own structure."]}, "run_times": {"this_property": ["r²SCAN single point with independent-particle optics (10 atoms, 7×7×7 k-mesh, 104 bands, k·p interpolation between the k-points): 39 s on 4 vCPUs (Intel Xeon)."]}}